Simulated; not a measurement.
{"material": "amorphous Bi₅₈Hf₂₄Ta₁₈ oxide", "family": "optical oxide films and glasses", "design": {"base": "Bi", "second": "Hf", "second_percent": 24, "third": "Ta", "third_percent": 18, "fourth": null, "fourth_percent": 0}, "nominal_atomic_percent": {"Bi": 20.71, "Hf": 8.57, "O": 64.29, "Ta": 6.43}, "method": "One cell of this glass, which learned potentials quenched from the melt and DFT then relaxed. One cell's values scatter about the glass's. Springs kept the hot anions from pairing. So fast a quench leaves more disorder than a real glass has, and the composition may really crystallise or unmix. VASP then calculated the cells in r²SCAN+rVV10 at one k-point, without spin. A learned potential proposes how the ions follow a strain or a field, and directions in which it slides are pinned. That can leave one cell's modulus a fifth too high. The moduli are Voigt's averages, an upper bound. Neighbours are counted within 1.32 times the cation's usual distance to its three nearest anions, and their means are over the cations. The mean bond length averages each kind of bond's median. The formation energy is from the elements' crystals and molecules, with no correction. The electrons' responses are plain r²SCAN's. The spectrum is of independent electrons on a finer mesh, with the empty bands raised by HSE06's shift. Tauc's line is fitted where α is 30,000 to 200,000 per cm, and no gap is given where it ends well below the cells' lowest transitions. The index is at 633 nm, from ε∞ in a finite field, with that spectrum's dispersion.", "check_against_measurements": {"summary": "Against measurements on dense films and bulk glasses of oxides and oxynitrides, this method's mean error, and its root-mean-square error in a change, were: density 1% low and 5% (45 cases); Young's modulus 18% low and 21% (29 cases); index 1% high and 3% (34 cases); dielectric constant κ 3% low and 37% (76 cases); Tauc gap 13% low and 23% (31 cases, and 1 with no value). Over amorphous materials of all sorts, they were 1% high and 2% for 50 bond lengths, and 1% high and 13% for 53 coordination numbers. No formation energy or thermal conductivity was compared.", "properties": {"density": {"bar": "met", "least_change_taken_as_resolved": "12%"}, "Young's modulus": {"bar": "missed, with an error in a change of 21% (23% among films), against a bar of 11% and 64% for predicting no change", "least_change_taken_as_resolved": "26%"}, "refractive index": {"bar": "missed, with an error in a change of 4.1% among films, against a bar of 3.5% and 19% for predicting no change", "least_change_taken_as_resolved": "7%"}, "dielectric constant κ": {"bar": "missed, with an error in a change of 37% (45% among films), against a bar of 15% and 90% for predicting no change", "least_change_taken_as_resolved": "57%"}, "Tauc gap": {"bar": "missed, with an error in a change of 23%, against a bar of 9% and 39% for predicting no change", "least_change_taken_as_resolved": "26%"}, "mean bond length": {"bar": "missed, with an error in a change of 2.7% among films, against a bar of 2% and 22% for predicting no change", "least_change_taken_as_resolved": "4%"}, "mean coordination number": {"bar": "missed, with an error in a change of 13% (15% among films), against a bar of 10% and 69% for predicting no change", "least_change_taken_as_resolved": "17%"}}}, "atoms_in_the_cell": {"Bi": 22, "Hf": 9, "O": 66, "Ta": 6}, "density_g_per_cm3": 8.719, "youngs_modulus_gpa": 71.197, "mean_coordination": 5.73, "mean_bond_length_angstrom": 2.214, "formation_energy_ev_per_atom": -2.304, "bulk_modulus_gpa": 61.633, "shear_modulus_gpa": 27.227, "failures": [], "structure_from_the_learned_potential": {"cubic_cell_side_angstrom": 11.782, "positions_angstrom": {"Bi": [[7.094, 8.995, 11.438], [10.809, 5.948, 2.938], [2.706, 7.942, 10.856], [4.801, 9.169, 4.894], [0.608, 8.764, 5.256], [9.155, 9.74, 4.001], [10.931, 0.121, 6.495], [7.261, 10.538, 7.446], [6.908, 2.548, 11.047], [10.678, 2.69, 9.356], [7.926, 1.695, 4.918], [9.264, 5.487, 11.777], [10.714, 9.07, 0.365], [5.265, 5.045, 5.2], [5.351, 5.671, 10.8], [1.196, 0.743, 10.999], [3.508, 1.156, 3.302], [1.015, 4.93, 11.76], [11.691, 6.105, 8.367], [7.022, 3.455, 7.892], [3.168, 7.207, 2.657], [3.73, 3.209, 0.637]], "Hf": [[8.931, 8.117, 8.9], [3.824, 10.234, 8.724], [9.882, 2.218, 1.396], [4.029, 10.552, 0.817], [10.406, 3.732, 5.764], [2.684, 3.758, 8.762], [6.954, 7.302, 2.472], [6.844, 0.177, 2.01], [8.738, 6.887, 5.883]], "O": [[9.015, 11.079, 6.24], [6.509, 1.4, 6.824], [10.749, 2.038, 11.378], [10.248, 8.216, 5.281], [1.617, 2.95, 0.229], [0.527, 11.113, 0.904], [10.91, 8.508, 8.86], [4.393, 1.133, 5.138], [9.072, 7.881, 10.903], [3.259, 5.295, 4.308], [6.971, 4.497, 10.127], [2.131, 11.105, 9.456], [3.078, 5.244, 0.786], [7.082, 5.838, 6.672], [0.769, 8.815, 10.888], [8.315, 3.384, 0.558], [4.2, 9.553, 10.73], [10.997, 9.614, 2.576], [1.226, 2.562, 9.207], [3.155, 0.418, 0.345], [4.763, 5.884, 8.366], [10.776, 4.704, 10.134], [8.597, 0.665, 1.226], [8.71, 2.983, 3.04], [5.127, 7.258, 5.788], [0.842, 6.804, 6.281], [4.696, 11.373, 2.643], [0.531, 9.986, 7.083], [0.333, 4.189, 4.641], [7.763, 8.386, 7.059], [8.628, 3.223, 6.624], [9.52, 5.314, 4.941], [3.878, 2.415, 7.731], [4.108, 3.597, 10.343], [5.182, 11.765, 8.712], [1.936, 11.527, 3.46], [2.908, 8.529, 4.387], [5.241, 8.281, 3.01], [10.84, 7.02, 0.988], [6.519, 3.357, 4.261], [1.071, 6.572, 3.562], [6.99, 7.236, 9.329], [11.22, 1.24, 2.57], [1.853, 5.331, 9.758], [11.229, 10.95, 4.629], [3.585, 11.063, 6.864], [7.863, 7.78, 4.23], [6.031, 10.833, 0.543], [5.98, 5.543, 3.254], [10.344, 1.801, 5.274], [11.304, 4.205, 7.419], [10.704, 4.327, 1.426], [7.425, 11.445, 3.81], [2.88, 8.909, 1.212], [11.369, 11.222, 9.611], [6.252, 2.066, 2.021], [8.167, 5.613, 2.048], [8.288, 10.025, 9.141], [8.024, 8.904, 1.671], [5.864, 4.294, 0.809], [2.349, 8.651, 8.812], [2.306, 4.569, 6.866], [5.201, 8.918, 7.917], [9.591, 6.521, 7.737], [6.213, 7.229, 0.514], [8.224, 2.391, 9.326]], "Ta": [[5.928, 7.145, 7.707], [0.216, 11.356, 2.728], [7.06, 3.907, 2.438], [1.642, 5.352, 5.291], [4.632, 0.901, 7.038], [0.589, 9.801, 9.012]]}}, "structure_relaxed_by_dft": {"cubic_cell_side_angstrom": 11.67, "positions_angstrom": {"Bi": [[6.891, 9.048, 11.128], [10.525, 5.765, 2.85], [2.663, 7.738, 10.896], [4.775, 9.617, 4.469], [0.641, 8.537, 5.11], [9.191, 9.699, 4.101], [11.054, 0.1, 6.416], [7.126, 10.518, 7.202], [6.616, 2.524, 11.092], [10.406, 2.482, 9.274], [7.793, 1.557, 4.824], [8.721, 5.702, 11.563], [10.665, 9.114, 0.493], [5.075, 4.932, 5.125], [5.314, 5.84, 10.365], [1.285, 0.938, 10.988], [4.022, 1.238, 3.084], [0.48, 5.015, 11.495], [11.471, 5.917, 8.183], [6.961, 3.351, 7.798], [3.058, 7.287, 2.686], [3.411, 3.714, 0.793]], "Hf": [[8.664, 8.001, 8.698], [3.901, 10.207, 8.905], [9.868, 2.125, 1.492], [3.977, 10.666, 0.552], [10.264, 3.564, 5.535], [2.675, 3.78, 8.648], [6.878, 7.282, 2.418], [6.988, 11.321, 2.065], [8.563, 6.764, 5.752]], "O": [[9.135, 10.852, 6.158], [6.512, 1.405, 6.807], [10.623, 1.794, 11.298], [10.102, 8.115, 5.381], [1.423, 3.182, 0.176], [0.651, 10.991, 0.827], [10.621, 8.49, 8.652], [4.492, 0.465, 5.244], [8.91, 7.719, 10.641], [3.138, 5.072, 4.02], [6.881, 4.482, 10.131], [3.002, 11.12, 10.498], [2.738, 5.792, 0.658], [6.844, 5.783, 6.436], [0.6, 8.509, 10.789], [8.153, 3.118, 0.734], [4.617, 9.131, 10.642], [11.311, 9.388, 2.558], [1.351, 2.45, 9.079], [3.454, 0.943, 0.935], [4.601, 5.885, 8.23], [10.53, 4.506, 9.998], [8.798, 0.372, 1.713], [8.771, 2.969, 3.192], [4.754, 7.124, 5.626], [0.89, 6.608, 6.293], [4.755, 10.919, 2.636], [0.565, 9.838, 7.021], [0.269, 4.062, 4.428], [7.472, 8.255, 6.871], [8.476, 3.098, 6.384], [9.375, 5.221, 4.834], [4.177, 2.652, 7.666], [3.992, 3.773, 10.368], [5.421, 11.555, 8.52], [2.188, 0.006, 3.301], [2.786, 8.923, 4.118], [5.173, 8.178, 2.864], [10.361, 6.998, 1.016], [6.378, 3.231, 4.241], [1.02, 6.619, 3.701], [6.699, 7.195, 9.142], [11.385, 1.293, 2.533], [1.67, 5.331, 9.477], [11.415, 10.833, 4.551], [3.061, 11.502, 7.585], [7.909, 7.76, 4.057], [5.956, 11.03, 0.294], [6.005, 5.499, 3.249], [10.21, 1.623, 5.141], [11.108, 4.013, 7.238], [10.672, 4.15, 1.42], [7.128, 10.786, 4.03], [2.921, 8.914, 1.061], [0.089, 11.21, 9.486], [6.343, 1.599, 2.305], [8.195, 5.507, 2.132], [8.045, 9.939, 8.982], [7.569, 9.198, 1.654], [5.808, 3.982, 1.017], [2.324, 8.867, 8.852], [2.304, 4.382, 6.669], [5.025, 8.995, 7.648], [9.287, 6.373, 7.63], [6.683, 6.923, 0.378], [8.14, 2.352, 9.326]], "Ta": [[5.651, 7.201, 7.323], [0.5, 11.296, 2.714], [7.064, 3.805, 2.501], [1.586, 5.195, 5.113], [4.529, 0.926, 7.078], [0.491, 9.521, 8.893]]}}, "run_times": ["melt and quench on the learned potential PET-MAD-S 1.6, 6 runs (98 to 103 atoms): 7,736 to 8,436 s each on 4 vCPUs (AMD EPYC).", "r²SCAN+rVV10 relaxation in VASP, 6 runs (98 to 103 atoms): 452 to 3,186 s each on 16 vCPUs (AMD EPYC, Intel Xeon).", "r²SCAN response to a field in VASP, 3 runs (98 to 101 atoms): 1,058 to 2,875 s each on 16 vCPUs (AMD EPYC, Intel Xeon).", "r²SCAN response to a field in VASP (again, by damped steps, as the Born charges had missed their sum rule), 2 runs (98 to 101 atoms): 2,173 to 2,662 s each on 16 vCPUs (AMD EPYC).", "r²SCAN+rVV10 force constants in VASP, 2 runs (98 to 101 atoms): 522 to 917 s each on 16 vCPUs (AMD EPYC).", "r²SCAN+rVV10 elastic constants in VASP, 6 runs (98 to 103 atoms): 886 to 1,719 s each on 16 vCPUs (AMD EPYC, Intel Xeon).", "HSE06 levels in VASP, 4 runs (98 to 101 atoms): 250 to 372 s each on 16 vCPUs (AMD EPYC, Intel Xeon).", "r²SCAN optical spectrum in VASP, 4 runs (98 to 101 atoms): 455 to 805 s each on 16 vCPUs (AMD EPYC, Intel Xeon).", "r²SCAN response to a field in VASP (again, by damped steps, as the Born charges had missed their sum rule), with no result: 4,949 s on 16 vCPUs (AMD EPYC).", "r²SCAN response to a field in VASP, with no result: 5,376 s on 16 vCPUs (AMD EPYC)."]}